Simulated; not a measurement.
{"formula": "LaF3", "space_group": "Pnma", "property": "refractive index and optical absorption", "method": {"name": "r²SCAN by independent particles, moved to HSE06's gap, without excitons, local fields, phonons or spin–orbit coupling", "program": "dft", "known_error": "In our tests on 54 crystals with direct gaps over 1.2 eV, it missed the refractive index measured below the gap by 3% on average, while Abbe numbers were about a quarter too high, and absorption near the edge was often only half the measured."}, "notes": ["r²SCAN misplaces the f levels of La, so the transitions from or to them are unreliable.", "The onsets rest on HSE06's gap, which is too narrow in such halides, and leave out excitons, which lower a real edge and so take back part of that error. In our tests on five, that gap lay from 1.5 eV under the measured edge of absorption to 0.3 above it.", "The remaining notes are on the crystal's structure and ground state.", "The gap of a halide in r²SCAN is typically 25 to 35% too narrow, by our tests."], "caution": "Some of these results are doubtful; see the notes after them.", "values": {"refractive_index_at_long_wavelengths": 1.57, "electronic_permittivity": 2.46, "refractive_index_at_589_nm": 1.58, "refractive_index_at_589_nm_by_polarisation": {"along a": 1.59, "along b": 1.58, "along c": 1.56}, "birefringence_at_long_wavelengths": 0.023, "birefringence_at_589_nm": 0.024, "abbe_number": 100, "onset_of_direct_absorption_at_1_per_μm_eV": 9.79, "onset_above_band_gap_eV": 0.05, "onset_of_direct_absorption_at_10_per_μm_eV": 9.87, "direct_absorption_at_589_nm_per_μm": 0, "efficiency_of_an_ideal_solar_cell_0.5_μm_thick_by_direct_absorption_percent": 0.0}, "measured": ["Measured on LaF3 (P-3c1): refractive index 1.6 (approximate).", "Measured on LaF3 (P-3c1): refractive index 1.615 (single crystal, at 442 nm, in the basal plane, 300 K).", "Measured on LaF3 (P-3c1): refractive index 1.597 (at 589 nm, along c).", "Measured on LaF3 (P-3c1): refractive index 1.639 (single crystal, at 325 nm, 300 K).", "Measured on LaF3 (P-3c1): refractive index 1.592 (single crystal, at 1064 nm, in the basal plane, 300 K).", "Measured on LaF3 (hexagonal, P-3c1): refractive index 1.599 (single crystal, at 589 nm, along c, 298 K).", "Measured on LaF3 (P-3c1): refractive index 1.592 (single crystal, at 1064 nm, 300 K).", "Measured on LaF3 (P-3c1): refractive index 1.6 (single crystal, at 1064 nm, in the basal plane).", "Measured on LaF3 (hexagonal, P-3c1): refractive index 1.6022 (at 546.07 nm, along c)."], "structure": {"cell": {"a": 6.995, "b": 7.32, "c": 4.468}, "sites": [["La", "4c", 0.1372, 0.25, 0.0576], ["F", "4c", 0.4847, 0.25, 0.9366], ["F", "8d", 0.1648, 0.5694, 0.9091]], "relaxed_in": "r²SCAN", "starting_structure": "a guess, made by putting other elements into another crystal's structure, and relaxing or resizing it with learned potentials"}, "ground_state": {"method": "r²SCAN", "program": "dft", "energy_above_hull_meV_per_atom": 12, "magnetic_order": "none"}, "notes_on_the_results": {"notes": ["Every transition is moved up by 2.50 eV, which makes the least direct gap 9.74 eV, as in HSE06. That is also its band gap.", "The transition across r²SCAN's least direct gap, at Γ, is forbidden or nearly so: its Kane energy 2|p|²/m is under 0.01 eV. The first transition at that point whose mean Kane energy is 1 eV or more lies 1.74 eV higher.", "The polarisations' onsets lie close together: their spread, from where one reaches 1 per μm to where all do, is 0.02 eV.", "Up to 17 eV, the mean ε₂, smoothed by 0.1 eV, has peaks of 1.5 at 10.2 eV and 5.6 at 13.2 eV.", "Spin–orbit coupling, which is left out, narrows the least direct gap by 0.06 eV, and may move the onsets by as much.", "The remaining notes are on the crystal's structure and ground state.", "The crystal lies 12 meV per atom above another structure of this formula, a measured one (COD 9017319) in space group P-3c1."]}, "run_times": {"this_property": ["HSE06 single point with band energies (16 atoms, 45 k-points, bands at 11 k-points): 22 s on 16 vCPUs (AMD EPYC).", "r²SCAN single point with independent-particle optics (16 atoms, 72 k-points, 36-point k-mesh for the optics, 168 bands, k·p interpolation between the k-points): 87 s on 4 vCPUs (AMD EPYC).", "r²SCAN single point with independent-particle optics (16 atoms, 72 k-points, 1 k-point for the optics, 85 empty bands): 21 s on 4 vCPUs (AMD EPYC).", "Together these used 13 vCPU-minutes."]}}